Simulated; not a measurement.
{"formula": "FeBO3", "space_group": "R-3c", "property": "the electronic and static permittivities, Born charges and optical vibrations at Γ", "method": {"name": "the dielectric response, starting from the crystal as relaxed in PBE+D3", "program": "our DFT code", "run_in": "PBE+D3", "as_run": ["Our DFT code calculated the response to a field and the vibrations at Γ by perturbation theory in PBE+D3, for the relaxed crystal, in its magnetic order."], "by_quantity": ["birefringence: PBE+D3, of the electrons alone, at long wavelengths; in size", "refractive index: PBE+D3, of the electrons alone, at long wavelengths"], "in_general": "Perturbation theory gives the electronic permittivity and, except in most magnets, the Born charges. Where it can't take the ground state's functional, another stands in. Harmonic vibrations give the ions' part. Against measurements, r²SCAN's electronic permittivity was typically 5% off (HSE06's 2%), at worst 31% high or 66% low, and the top frequency 3%. Across 120 crystals, r²SCAN's static permittivity was typically 4% off below 20, and 21% above. Our DFT code gives the electrons' response and force constants. A repeat uses VASP. Our own scripts take slopes where runs give only forces or Berry phases, impose symmetry and sum rules, find the modes, and apply Gonze and Lee's formulas.", "caveats": ["In our tests r²SCAN's ε∞ was 7% above measurement in GaAs, but 29% in Cu₂O, whose band edge has d states."]}, "notes": ["Our DFT code calculated the response to a field and the vibrations at Γ by perturbation theory in PBE+D3, for the relaxed crystal, in its magnetic order."], "caution": "Some of these results are doubtful; see the notes after them.", "structure": {"cell": {"a": 4.668, "c": 14.602}, "sites": [["Fe", "6b", 0, 0, 0], ["B", "6a", 0, 0, 0.25], ["O", "18e", 0.2964, 0, 0.25]], "relaxed_in": "PBE+D3", "starting_structure": "a measured one from the Crystallography Open Database"}, "values": {"electronic_permittivity": 10.66, "static_permittivity": 33.3, "refractive_index": 3.266, "birefringence": 0.052, "lowest_optical_vibration_at_Γ_in_cm⁻¹": 188, "highest_vibration_at_Γ_without_the_longitudinal_shift_in_cm⁻¹": 1173, "highest_vibration_at_Γ_with_the_longitudinal_shift_in_cm⁻¹": 1256}, "notes_on_the_results": {"notes": ["Electronic permittivity ε∞, with the ions held: 10.55 in the plane of a and b and 10.89 along c, with a mean of 10.66. Well below the gap and above the vibrations, the mean gives a refractive index of 3.266, and the birefringence is 0.052, with the higher index for a field along c. In PBE+D3, whose gaps are usually too narrow, the least direct gap is only 0.82 eV, so the index and the figures that follow from it may be too large. In our tests r²SCAN's ε∞ was 7% above measurement in GaAs, but 29% in Cu₂O, whose band edge has d states.", "Born charges in e, as means over directions: Fe +4.92, B +2.80 (principal values +0.88, +3.76 and +3.76), O −2.57 (principal values −3.35, −3.23 and −1.14).", "Static permittivity, with the ions free and the cell held: 31.1 in the plane of a and b and 37.6 along c, with a mean of 33.3. Of the 22.6 that the ions add to the mean, 7.56 comes from the vibration at 188 cm⁻¹ (kinetic energy 49% Fe and 43% O), 5.29 from that at 288 cm⁻¹ (77% O and 20% Fe) and 4.04 from that at 238 cm⁻¹ (52% O and 48% Fe). The polar vibrations' mean frequency, weighted by what each adds and taken over inverse squares, is 226 cm⁻¹.", "Optical vibrations at Γ, without the longitudinal shift, run from 188 to 1173 cm⁻¹, and number 27. The lowest one's kinetic energy is 49% Fe and 43% O, and the highest one's 75% B and 25% O. With the field that a long polar wave brings, the highest frequency in any direction is 1256 cm⁻¹."], "on_the_method": {"caveats": ["In PBE+D3, whose gaps are usually too narrow, the least direct gap is only 0.82 eV, so the index and the figures that follow from it may be too large.", "D3's coefficients change steeply with this crystal's size, which may have given it a false cell, energy, modulus or magnetic order."]}}, "run_times": {"this_calculation": ["Our DFT code, PBE+D3 DFPT Γ-point phonons, permittivity and Born charges with their ground state (10 atoms, 245 k-points, 384-point k-mesh for the field's response in a reduced basis, spin-polarised): 2.8 min on 16 vCPUs (AMD EPYC)."]}}